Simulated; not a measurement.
{"material": "amorphous SiO₂/largely crystalline HfO₂ with an oxide layer of 75% Nb and 25% Dy", "family": "dipole layers between amorphous silica and largely crystalline hafnia", "design": {"dopant": "Dy", "codopant": "Nb", "share": 75}, "added_cations_1e14_per_cm2": {"Dy": 1.81, "Nb": 5.44}, "method": "Learned potentials made this structure. NEP89 quenched the two films, and PET-MAD relaxed them, and then, with every mass set to 25 u, melted the middle of the stack at 5000 K, held it at 3200 K for 4.5 ps, cooled it to 1400 K in 9 ps and then to 100 K, and relaxed it. r²SCAN in our DFT code at 500 eV (PAW, Γ point, dipole correction) then relaxed it for up to 12 steps, towards 0.12 eV/Å. Atoms tagged 0 stayed where the potentials put them, and those tagged 2 moved as one body. The undoped stacks' and crystalline oxides' values were calculated beforehand in our DFT code, with the same PAW files. A threshold shift is the vacuum step of a blank, which is the same stack with a layer of HfO₂, less this stack's. The learned potential is poor for open 4f shells, so it melted Y in place of Dy, and only the DFT relaxation tells the two apart. There Dy is trivalent, with its 4f electrons held in the core, so their levels are left out of the gap.", "check_against_measurements": "This method missed its check: for six elements, differences between mean shifts were 0.32 V off, where 0.25 was allowed and predicting no change gives 0.44. That supports a large change's direction, and not its size. The other quantities are unchecked. Measured with Dy alone, in other stacks: about −0.25 V from a 1 nm cap, of which an unknown share reached the interface (Van Elshocht et al., Journal of Vacuum Science and Technology B 27, 209, 2009). No measured shift was compared for Nb.", "limits": "There is no silicon channel, gate metal or fixed charge, and the layer was put at the interface by hand. The potentials have no explicit long-range electrostatics. PET-MAD's energies favour large dipoles more than r²SCAN's do, so it probably exaggerates differences between layers. The slab's free faces can set its gap. The melt's height is fixed by an assumed volume for each oxide, which the added thickness mostly repeats.", "note": "This is one small glass. Its step scatters from glass to glass by 0.6 to 1.2 V, depending on the layer, so only the mean of many is a prediction. A state's shares are as our DFT code divides it among the atoms, and another division would give other shares.", "caution": "Some of these results are doubtful; see the notes after them.", "zero_of_the_shifts": "The blank only adds HfO₂ to HfO₂, which should shift nothing, yet its vacuum step lies 0.26 ± 0.05 V from that of the stack with no layer, for an unknown cause. So the zero of these shifts is unsure by about that much, and those from the blank were mostly more negative than the measured ones. This layer's mean shift is negative from the blank and positive from the stack with no layer, so the calculation doesn't show which way it moves a threshold.", "threshold_shift_of_all_cells_V": {"mean": -0.151, "standard_error": 0.07, "cells": 128, "mean_from_the_stack_with_no_layer": 0.113}, "r2SCAN": {"vacuum_step_hafnia_less_silica_eV": -2.685, "slab_gap_eV": 2.233, "highest_filled_state_shares": {"Si": 0.03, "O": 0.96, "Hf": 0.0, "Nb": 0.0, "Dy": 0.01}, "lowest_empty_state_shares": {"Si": 0.01, "O": 0.31, "Hf": 0.03, "Nb": 0.66, "Dy": 0.0}, "threshold_shift_V": 1.157, "largest_force_left_eV_per_angstrom": 0.075, "dopants": {"Dy": {"effective_coordination_number": 4.97, "oxygen_bond_angstrom": 2.221, "share_of_its_oxygens_on_Si": 0.55, "share_of_its_oxygens_on_Hf": 0.45}, "Nb": {"effective_coordination_number": 4.62, "oxygen_bond_angstrom": 1.924, "share_of_its_oxygens_on_Si": 0.3, "share_of_its_oxygens_on_Hf": 0.43}}, "Si_O_Si_bridges": 41, "oxygens_on_one_Si": 14, "O_O_bonds": 0}, "structure_from_the_learned_potentials": {"cell_angstrom": [10.5, 10.5, 30.0], "elements": "Si O O O O O O O O O Si O Si O O Si Si Si O O O O Si O O O O O Si O O Si O O O Si Si O O O O O O O O Si O Si O O Si Si Si O Si Si Si Si O O Si O O Si O O O Si O O Si O O O Hf Hf Hf O O Hf Hf O O O O Hf O O O Hf O O Hf O O O Hf O O Hf Hf Hf O Hf O O O O Hf O Hf O O O Hf Hf O O O O Hf O Hf O Hf O O O O Hf O O O O O O O Hf O O O O Hf Hf O O Nb Dy O Dy Nb O O O O O Nb O Nb O Nb O O O O O O O Nb O", "tags": "10111111100010110000100100100100111111000100100010111111100011001100011121121111111122221112121212122121122122222111212221212212122211211121122211111111111111111111111111", "positions_angstrom": [[6.589, 4.319, 11.73], [1.604, 3.578, 8.847], [9.044, 1.583, 9.872], [10.468, 5.207, 10.343], [6.002, 2.921, 12.226], [8.061, 9.687, 10.086], [6.752, 0.488, 12.039], [5.652, 4.732, 10.503], [5.508, 9.172, 10.732], [5.848, 6.997, 9.21], [1.526, 3.075, 7.314], [8.261, 9.441, 5.583], [8.698, 0.944, 17.002], [1.726, 1.472, 7.249], [9.161, 6.32, 12.546], [2.118, 8.058, 13.832], [8.939, 3.014, 6.229], [4.393, 4.19, 7.256], [9.164, 0.213, 7.706], [5.529, 4.785, 6.198], [4.653, 1.136, 10.543], [5.599, 0.946, 6.412], [9.341, 0.075, 6.088], [0.683, 8.656, 14.06], [7.541, 5.536, 7.767], [2.897, 3.779, 6.65], [7.62, 8.48, 12.371], [0.413, 10.182, 5.826], [8.28, 0.438, 9.026], [1.965, 6.898, 12.686], [4.138, 5.215, 8.489], [7.196, 8.347, 6.215], [2.306, 4.578, 11.272], [8.13, 4.298, 11.218], [0.965, 0.628, 9.94], [10.333, 1.339, 10.865], [1.426, 9.59, 9.71], [3.253, 2.614, 17.475], [1.435, 9.415, 8.066], [3.192, 10.084, 6.178], [8.231, 4.339, 5.526], [9.972, 0.47, 12.144], [5.116, 2.912, 7.952], [6.744, 0.899, 8.741], [8.349, 6.673, 10.001], [7.1, 5.345, 6.208], [7.702, 2.66, 7.253], [7.386, 6.855, 8.711], [2.942, 9.506, 10.32], [7.171, 6.848, 5.527], [1.086, 4.012, 10.354], [4.833, 5.894, 9.762], [5.444, 1.438, 11.934], [8.087, 8.062, 15.03], [4.391, 10.106, 10.008], [9.065, 5.616, 11.018], [6.976, 9.526, 11.337], [1.708, 10.411, 6.81], [7.702, 8.119, 7.745], [9.097, 1.572, 5.437], [3.969, 10.41, 14.02], [4.313, 1.133, 13.05], [4.488, 10.1, 8.407], [6.295, 1.896, 7.55], [0.491, 8.566, 10.486], [0.442, 2.805, 11.185], [5.653, 8.899, 6.233], [4.717, 10.113, 6.798], [10.487, 3.394, 6.74], [3.82, 6.585, 10.8], [2.974, 5.863, 11.974], [2.798, 4.464, 15.375], [4.698, 5.947, 24.562], [1.162, 5.94, 20.926], [5.157, 6.004, 19.083], [6.137, 9.45, 23.036], [10.4, 2.556, 19.341], [3.667, 2.235, 20.584], [9.355, 4.248, 18.87], [7.674, 0.839, 20.389], [2.58, 7.697, 20.548], [6.206, 0.581, 19.006], [6.43, 2.598, 20.614], [6.378, 5.779, 20.816], [2.256, 5.949, 24.511], [0.886, 2.449, 23.03], [9.949, 9.449, 24.562], [5.022, 0.7, 22.744], [3.718, 6.001, 20.624], [4.843, 2.149, 18.843], [8.95, 9.665, 20.122], [10.271, 7.699, 22.748], [5.152, 9.378, 19.188], [5.023, 7.698, 22.749], [3.964, 5.445, 13.224], [10.272, 4.2, 22.746], [0.033, 9.304, 18.828], [2.256, 2.449, 24.504], [1.293, 7.582, 18.992], [8.802, 4.197, 24.139], [6.14, 2.449, 23.041], [7.786, 4.266, 20.376], [9.949, 5.948, 24.562], [7.909, 7.818, 20.379], [3.739, 9.4, 20.732], [5.022, 4.198, 22.748], [2.298, 0.696, 22.549], [6.04, 2.587, 17.264], [0.888, 5.95, 23.036], [2.256, 9.452, 24.509], [3.55, 4.196, 24.137], [7.507, 2.452, 24.518], [7.55, 4.194, 22.555], [4.11, 6.028, 17.067], [2.802, 4.116, 20.546], [10.459, 5.94, 19.281], [7.55, 0.704, 22.555], [1.19, 2.461, 20.933], [7.549, 7.698, 22.554], [4.697, 9.448, 24.56], [3.55, 0.697, 24.134], [8.99, 2.508, 20.78], [6.136, 5.948, 23.038], [8.703, 1.412, 18.599], [3.551, 7.697, 24.138], [7.507, 9.452, 24.509], [6.499, 9.461, 20.908], [2.3, 4.2, 22.55], [1.127, 9.376, 20.794], [8.802, 7.698, 24.138], [9.95, 2.447, 24.559], [10.271, 0.698, 22.744], [6.422, 7.692, 19.065], [8.099, 5.249, 15.288], [4.698, 2.446, 24.563], [3.655, 0.393, 18.685], [3.148, 0.435, 15.259], [2.469, 0.579, 20.455], [7.507, 5.95, 24.511], [0.98, 0.751, 19.029], [8.941, 6.005, 20.676], [2.3, 7.698, 22.554], [0.887, 9.449, 23.034], [8.803, 0.698, 24.139], [7.534, 10.468, 16.431], [9.33, 7.608, 18.763], [7.176, 3.859, 16.644], [9.902, 8.86, 12.284], [6.581, 5.455, 12.905], [1.932, 0.746, 16.866], [2.063, 3.971, 16.983], [0.71, 2.755, 16.847], [5.352, 8.988, 17.106], [5.805, 7.054, 14.963], [8.48, 2.442, 16.294], [1.262, 5.903, 17.217], [6.491, 9.027, 15.687], [3.775, 7.719, 18.776], [4.453, 5.633, 15.028], [1.449, 4.155, 19.032], [2.515, 7.353, 17.184], [2.817, 7.321, 15.219], [1.751, 9.057, 17.186], [5.491, 9.867, 14.422], [10.045, 0.003, 17.038], [5.702, 4.333, 15.448], [4.392, 4.145, 19.175], [6.907, 4.847, 18.303], [7.776, 6.504, 13.973], [3.261, 9.115, 13.351]]}, "structure_after_r2SCAN": {"cell_angstrom": [10.5, 10.5, 30.0], "elements": "Si O O O O O O O O O Si O Si O O Si Si Si O O O O Si O O O O O Si O O Si O O O Si Si O O O O O O O O Si O Si O O Si Si Si O Si Si Si Si O O Si O O Si O O O Si O O Si O O O Hf Hf Hf O O Hf Hf O O O O Hf O O O Hf O O Hf O O O Hf O O Hf Hf Hf O Hf O O O O Hf O Hf O O O Hf Hf O O O O Hf O Hf O Hf O O O O Hf O O O O O O O Hf O O O O Hf Hf O O Nb Dy O Dy Nb O O O O O Nb O Nb O Nb O O O O O O O Nb O", "tags": "10111111100010110000100100100100111111000100100010111111100011001100011121121111111122221112121212122121122122222111212221212212122211211121122211111111111111111111111111", "positions_angstrom": [[6.588, 4.31, 11.679], [1.604, 3.578, 8.847], [9.029, 1.584, 9.886], [10.473, 5.192, 10.297], [6.037, 2.911, 12.206], [8.07, 9.678, 10.092], [6.762, 0.479, 12.015], [5.599, 4.743, 10.514], [5.488, 9.169, 10.735], [5.848, 6.997, 9.21], [1.526, 3.075, 7.314], [8.261, 9.441, 5.583], [8.603, 0.839, 16.735], [1.726, 1.472, 7.249], [9.188, 6.275, 12.494], [2.075, 8.046, 13.688], [8.939, 3.014, 6.229], [4.393, 4.19, 7.256], [9.164, 0.213, 7.706], [5.529, 4.785, 6.198], [4.664, 1.142, 10.52], [5.599, 0.946, 6.412], [9.341, 0.075, 6.088], [0.651, 8.638, 13.989], [7.541, 5.536, 7.767], [2.897, 3.779, 6.65], [7.593, 8.452, 12.356], [0.413, 10.182, 5.826], [8.28, 0.438, 9.026], [1.895, 6.869, 12.577], [4.138, 5.215, 8.489], [7.196, 8.347, 6.215], [2.306, 4.546, 11.23], [8.117, 4.29, 11.137], [0.943, 0.634, 9.936], [10.32, 1.339, 10.867], [1.425, 9.602, 9.698], [3.136, 2.537, 17.233], [1.435, 9.415, 8.066], [3.192, 10.084, 6.178], [8.231, 4.339, 5.526], [9.971, 0.469, 12.151], [5.116, 2.912, 7.952], [6.744, 0.899, 8.741], [8.362, 6.692, 9.992], [7.1, 5.345, 6.208], [7.702, 2.66, 7.253], [7.386, 6.855, 8.711], [2.93, 9.539, 10.324], [7.171, 6.848, 5.527], [1.077, 3.988, 10.333], [4.818, 5.908, 9.739], [5.464, 1.438, 11.9], [8.076, 7.96, 15.003], [4.384, 10.111, 9.997], [9.07, 5.594, 10.956], [6.962, 9.512, 11.321], [1.708, 10.411, 6.81], [7.702, 8.119, 7.745], [9.097, 1.572, 5.437], [3.977, 10.342, 13.894], [4.329, 1.129, 13.015], [4.488, 10.1, 8.407], [6.295, 1.896, 7.55], [0.494, 8.571, 10.472], [0.428, 2.805, 11.197], [5.653, 8.899, 6.233], [4.717, 10.113, 6.798], [10.487, 3.394, 6.74], [3.763, 6.624, 10.717], [2.933, 5.87, 11.868], [2.732, 4.368, 15.129], [4.612, 5.842, 24.286], [1.054, 5.845, 20.654], [5.05, 5.893, 18.832], [6.051, 9.345, 22.759], [10.316, 2.456, 19.044], [3.571, 2.117, 20.317], [9.248, 4.138, 18.565], [7.581, 0.742, 20.113], [2.456, 7.592, 20.271], [6.083, 0.488, 18.776], [6.345, 2.493, 20.392], [6.295, 5.708, 20.567], [2.17, 5.844, 24.234], [0.801, 2.344, 22.754], [9.863, 9.343, 24.286], [4.936, 0.594, 22.468], [3.612, 5.904, 20.357], [4.723, 2.045, 18.548], [8.836, 9.557, 19.846], [10.185, 7.594, 22.471], [5.036, 9.283, 18.932], [4.937, 7.593, 22.472], [3.965, 5.456, 13.082], [10.186, 4.094, 22.47], [-0.1, 9.203, 18.547], [2.17, 2.344, 24.227], [1.158, 7.477, 18.722], [8.717, 4.092, 23.863], [6.054, 2.343, 22.764], [7.681, 4.157, 20.096], [9.863, 5.843, 24.285], [7.787, 7.693, 20.1], [3.623, 9.292, 20.476], [4.936, 4.092, 22.471], [2.212, 0.591, 22.272], [6.007, 2.491, 17.058], [0.802, 5.844, 22.76], [2.171, 9.347, 24.232], [3.464, 4.091, 23.86], [7.422, 2.346, 24.242], [7.464, 4.089, 22.279], [3.983, 5.868, 16.87], [2.713, 4.004, 20.272], [10.342, 5.834, 19.003], [7.464, 0.599, 22.279], [1.099, 2.374, 20.65], [7.463, 7.593, 22.278], [4.612, 9.343, 24.283], [3.464, 0.592, 23.857], [8.906, 2.412, 20.491], [6.051, 5.842, 22.761], [8.603, 1.306, 18.33], [3.466, 7.592, 23.861], [7.421, 9.347, 24.232], [6.403, 9.339, 20.64], [2.214, 4.095, 22.273], [1.018, 9.27, 20.526], [8.716, 7.593, 23.862], [9.865, 2.342, 24.283], [10.185, 0.593, 22.468], [6.303, 7.584, 18.787], [8.098, 5.151, 15.201], [4.612, 2.341, 24.286], [3.529, 0.284, 18.417], [3.249, 0.294, 15.211], [2.372, 0.475, 20.178], [7.422, 5.844, 24.234], [0.872, 0.644, 18.77], [8.845, 5.883, 20.4], [2.214, 7.593, 22.277], [0.801, 9.344, 22.758], [8.717, 0.593, 23.862], [7.418, 10.371, 16.231], [9.201, 7.499, 18.499], [7.165, 3.756, 16.443], [9.86, 8.866, 12.22], [6.584, 5.441, 12.861], [1.815, 0.657, 16.615], [1.945, 3.896, 16.702], [0.588, 2.658, 16.633], [5.203, 8.924, 16.878], [5.782, 6.965, 14.888], [8.416, 2.325, 16.018], [1.146, 5.818, 16.928], [6.405, 8.902, 15.51], [3.652, 7.623, 18.516], [4.443, 5.55, 14.879], [1.361, 4.082, 18.759], [2.397, 7.271, 16.946], [2.81, 7.275, 15.029], [1.638, 8.963, 16.942], [5.482, 9.7, 14.17], [9.949, -0.101, 16.773], [5.676, 4.227, 15.261], [4.328, 4.027, 18.958], [6.809, 4.759, 18.103], [7.822, 6.447, 13.897], [3.183, 9.119, 13.187]]}, "notes_on_the_results": {"known_limit": "Where our DFT code holds a lanthanide's 4f shell in the core, it uses pslibrary's PAW files with an added f projector. That projector was set by agreement with VASP, so a repeat in VASP isn't wholly independent. "}, "run_times": ["melt and quench of 2 cells with the learned potential PET-MAD, 64 runs (170 atoms): 2,602 to 6,623 s each on 4 vCPUs (AMD EPYC, Intel Xeon).", "r²SCAN relaxation in our DFT code, 128 runs (170 atoms): 112 to 731 s each on 16 vCPUs (AMD EPYC, Intel Xeon).", "HSE06 single point in our DFT code, 4 runs (170 atoms): 587 to 910 s each on 16 vCPUs (AMD EPYC, Intel Xeon)."]}